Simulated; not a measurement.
{"formula": "SbP2O7", "space_group": "P2_1/c", "property": "orbital make-up of the electronic states", "method": {"name": "r²SCAN, with Löwdin's projections of the states", "program": "our DFT code", "known_error": "In our tests on 61 crystals, our DFT code and VASP agreed within 0.05 eV on a centre and 1 point on a share nine times in ten, but another choice of orbitals often changes a share by 10 to 60% of itself, and typically moves a centre by 0.1 eV, or by 0.3 for an early metal's d and 0.7 for a metal's p."}, "notes": ["Our DFT code projects the states on free atoms' orbitals, made orthogonal by Löwdin's method, and our own script averages over energy, so counts and shares are approximate.", "A shell's centre is the mean energy of the middle 80% of its filled states, over all its element's atoms, and its marks are the means around their 10% and 90% points. Its count includes its share of the bonds, so a formally empty shell has one too.", "What a shell has below the lowest energy that is counted, as in the 2s bands of N, O and F, is left out, so its count can be short.", "Energies are from the valence-band top, and states are counted down to −12 eV, or −17 for Sb 5s. A shell may have gaps between its marks, so its centre is a mean and needn't be a level. Weight in a distant band can pull a mark far out, and the centre too.", "The shares of the highest filled and the lowest empty state are means over any states that are degenerate with them. Those within 0.3 eV can differ, since a flatter band nearby can outweigh that state.", "The rest of the states lies in shells that aren't named, such as most elements' outer s, or in no orbital, as between the atoms.", "These states are calculated without spin–orbit coupling, which would split Sb 5p.", "The remaining notes are on the crystal's structure and ground state.", "The gap in r²SCAN is typically 20 to 30% too narrow, by our tests."], "caution": "The crystal's structure or ground state is in some doubt; see the notes after the results.", "values": {"filled_shells": {"Sb 5s": {"electrons_per_atom": 1.2, "centre_eV": -7.0, "lower_mark_eV": -12.2, "upper_mark_eV": -0.1}, "Sb 5p": {"electrons_per_atom": 1.2, "centre_eV": -6.37, "lower_mark_eV": -9.6, "upper_mark_eV": -2.1}, "P 3p": {"electrons_per_atom": 1.1, "centre_eV": -6.29, "lower_mark_eV": -9.8, "upper_mark_eV": -2.9}, "O 2p": {"electrons_per_atom": 5.0, "centre_eV": -3.81, "lower_mark_eV": -8.2, "upper_mark_eV": -1.4}}, "shares_within_0.3_eV_of_the_valence_band_top_percent": {"O 2p": 64, "Sb 5s": 24, "Sb 5p": 5, "P 3p": 2, "the rest": 5}, "shares_within_0.3_eV_of_the_conduction_band_bottom_percent": {"Sb 5s": 43, "O 2p": 28, "P 3p": 4, "Sb 5p": 1, "the rest": 23}, "shares_of_the_highest_filled_state_percent": {"O 2p": 63, "Sb 5s": 25, "Sb 5p": 5, "P 3p": 2, "the rest": 5}, "shares_of_the_lowest_empty_state_percent": {"Sb 5s": 43, "O 2p": 27, "P 3p": 3, "Sb 5p": 1, "the rest": 27}}, "structure": {"cell": {"a": 8.114, "b": 15.854, "c": 8.277, "beta": 90.04}, "sites": [["Sb", "4e", 0.1302, 0.1288, 0.4875], ["Sb", "4e", 0.3481, 0.6322, 0.5379], ["P", "4e", 0.0428, 0.1702, 0.8859], ["P", "4e", 0.2471, 0.5898, 0.1524], ["P", "4e", 0.2826, 0.0732, 0.0675], ["P", "4e", 0.4649, 0.6704, 0.9145], ["O", "4e", 0.0168, 0.1609, 0.7063], ["O", "4e", 0.1224, 0.6726, 0.522], ["O", "4e", 0.1275, 0.6601, 0.1179], ["O", "4e", 0.1277, 0.0864, 0.9509], ["O", "4e", 0.1505, 0.2428, 0.939], ["O", "4e", 0.1795, 0.5032, 0.1421], ["O", "4e", 0.2662, 0.5215, 0.6111], ["O", "4e", 0.2801, 0.1289, 0.21], ["O", "4e", 0.3465, 0.6051, 0.3114], ["O", "4e", 0.3566, 0.1553, 0.6193], ["O", "4e", 0.3547, 0.6671, 0.7637], ["O", "4e", 0.4003, 0.5972, 0.0263], ["O", "4e", 0.4295, 0.085, 0.9494], ["O", "4e", 0.4366, 0.7454, 0.4996]], "relaxed_in": "r²SCAN", "starting_structure": "a measured one from the Crystallography Open Database"}, "ground_state": {"method": "r²SCAN", "program": "our DFT code", "energy_above_hull_meV_per_atom": 0, "magnetic_order": "none"}, "notes_on_the_results": {"notes": ["The remaining notes are on the crystal's structure and ground state.", "The crystal's relaxation moved far from the starting structure."]}, "run_times": {"this_property": ["Our DFT code, r²SCAN single point with density of states (80 atoms, 3×3×3 k-mesh, 196-point k-mesh for the density of states): 9.6 min on 16 vCPUs (AMD EPYC)."]}}